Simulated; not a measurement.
{"formula": "Hg2F5", "space_group": "P-1", "property": "band gap", "method": {"name": "HSE06, without phonons or spin–orbit coupling, but for the values that name the coupling", "program": "dft", "known_error": "We have no test on such magnets, and in our tests on 44 magnetic insulators of 3d metals HSE06 missed the measured gap by 0.7 eV on average."}, "notes": ["Whether the gap is direct is judged in the zone of the magnetic cell, which is twice as large as the crystal's primitive cell and folds its bands.", "That is with the moments along c, and is only an estimate, since a magnet's band edges may be other states in the two methods.", "The remaining notes are on the crystal's structure and ground state.", "r²SCAN can choose the wrong magnetic order, or give one to a crystal that really has none."], "values": {"band_gap_eV": 1.65, "gap_type": "direct", "least_direct_gap_eV": 1.65, "band_gap_with_spin_orbit_eV": 1.6, "sizes_of_the_largest_moments_within_atomic_spheres_μB": {"Hg": 0.33, "F": 0.17}}, "structure": {"cell": {"a": 5.197, "b": 5.767, "c": 6.965, "alpha": 80.15, "beta": 72.25, "gamma": 89.91}, "sites": [["Hg", "2i", 0.1159, 0.4118, 0.2166], ["Hg", "2i", 0.3486, 0.1086, 0.7411], ["F", "2i", 0.0487, 0.7504, 0.0089], ["F", "2i", 0.1342, 0.3275, 0.5723], ["F", "2i", 0.2689, 0.8378, 0.5984], ["F", "2i", 0.3478, 0.0805, 0.1774], ["F", "2i", 0.524, 0.5878, 0.1799]], "relaxed_in": "r²SCAN", "starting_structure": "a calculated one from the Alexandria database"}, "ground_state": {"method": "r²SCAN", "program": "dft", "energy_above_hull_meV_per_atom": 14, "band_gap_eV": 0.52, "band_gap_with_spin_orbit_eV": 0.47, "magnetic_order": "antiferromagnetic"}, "notes_on_the_results": {"notes": ["The gap with spin–orbit coupling is HSE06's, less the 0.05 eV that the coupling takes from the gap in r²SCAN on this structure."]}, "run_times": {"this_property": ["HSE06 single point with band energies (28 atoms, 3×3×3 k-mesh, bands at 8 k-points, spin-polarised): 78 s on 16 vCPUs (AMD EPYC)."]}}